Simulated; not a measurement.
{"formula": "CaY2S4", "space_group": "Pnma", "property": "point defect", "of": {"defect": "La on Ca's site"}, "method": {"name": "HSE06 supercell at one k-point, with the atoms held where r²SCAN left them after a search in PBEsol, and corrected for its size", "program": "VASP 6.6.1, with our DFT code for the band gap and the permittivities, and pydefect 0.10.1 for the correction"}, "notes": ["Charges from +1 to −1 were calculated, in a supercell of 84 atoms whose images lie 11.7 Å apart. There, at one mean-value k-point, away from Γ, VASP relaxed ten defect structures with PBEsol, and then, with r²SCAN, the best at each charge that the defect held. A relaxation stops, often at its first step in the second functional, once it is predicted to gain under 4 meV more in the first or 8 meV in the second, and that gain is counted. One that runs out of steps may have up to 50 meV left. The size correction (after Kumagai and Oba) uses a static permittivity of 14.3 to 15.5 by axis.", "Only the nearest neighbours are listed, so longer bonds may be left out.", "The remaining notes are on the crystal's structure and ground state.", "The gap in r²SCAN is typically 20 to 30% too narrow, by our tests."], "caution": "Some of these results are doubtful; see the notes after them.", "structure": {"cell": {"a": 12.997, "b": 3.898, "c": 13.133}, "sites": [["Ca", "4c", 0.1298, 0.25, 0.0819], ["Y", "4c", 0.3541, 0.25, 0.2967], ["Y", "4c", 0.3917, 0.25, 0.9168], ["S", "4c", 0.0288, 0.25, 0.8824], ["S", "4c", 0.2442, 0.25, 0.4744], ["S", "4c", 0.2821, 0.25, 0.737], ["S", "4c", 0.4672, 0.25, 0.1173]], "relaxed_in": "r²SCAN", "starting_structure": "a calculated one from the Materials Project"}, "values": {"host_band_gap_eV": 2.47, "stable_charges": [1, 0], "further_charges_may_be_stable": true, "transition_levels": [{"charges": "+1/0", "above_valence_band_eV": 2.43, "below_conduction_band_eV": 0.03, "kind": "shallow donor"}]}, "ground_state": {"method": "r²SCAN", "program": "our DFT code", "energy_above_hull_meV_per_atom": 0, "magnetic_order": "none"}, "notes_on_the_results": {"notes": ["VASP then ran HSE06 on two of the defect's structures and on the perfect cell, with the atoms held. Those are the states that were stable in r²SCAN or might become so, with any other spin that lay lowest in PBEsol but that neither of the two could hold, and the hybrid hasn't tested any other charge. The valence-band top is the perfect cell's highest level, moved by r²SCAN's step from its k-point to the true top, and the gap of 2.5 eV is HSE06's by our DFT code.", "As the Fermi level rises through the gap, the defect's charge goes from +1 to 0. (+1/0) is shallow: no deeper state of its electron was found, and a hydrogen-like model with a calculated band mass of 0.51 free-electron masses binds it by roughly 0.032 eV. No negative state was found to be stable in the gap.", "Counting from the valence-band top, the study from r²SCAN's energies, in the same gap, has (+1/0) shallow, about 0.032 eV from the conduction-band bottom by a hydrogen-like model.", "At a charge of +1, it has 7 S at 2.89 to 2.97 Å, where Ca had 7 S at 2.88 to 3.04 Å.", "Where La has a partly filled d or f shell, its levels are less sure, since its structures and spins come from semilocal functionals, and a hybrid too can misplace such a shell. At a charge of −1 the extra electrons spread widely from each of the search's usual starting structures that settled in PBEsol, whose conduction band lies too low. So four distorted starting structures were relaxed again at a k-point where that band lies 0.66 eV higher. None gave a settled structure with those electrons localised in the gap. A DX centre isn't ruled out.", "A shallow level's depth isn't the hybrid's own, since the model takes its mass and permittivity from the study in r²SCAN. HSE06 often makes so wide a gap too narrow, by a few tenths of an eV or, in the widest, by over 2 eV, so levels may lie further from one edge or both than is given, and one just inside the true gap may be missed.", "The remaining notes are on the crystal's structure and ground state.", "Learned potentials relaxed some other structures of this formula and put them higher, and DFT didn't calculate them, so one may still be lower."], "on_the_method": {"known_error": "Twenty donors' levels were 0.13 eV from measured ones on average, but the eight deeper than 0.1 eV were 0.3 off and the worst 1.2."}}, "run_times": {"this_property": ["Our DFT code, r²SCAN single point (28 atoms, 20 k-points): 20 s on 4 vCPUs (AMD EPYC).", "Our DFT code, HSE06 single point (28 atoms, 24 k-points): 3.9 min on 32 vCPUs (AMD EPYC).", "Our DFT code, r²SCAN single point with band energies (28 atoms, 32 k-points, bands at 4 k-points): 10 s on 16 vCPUs (AMD EPYC).", "Our DFT code, r²SCAN DFPT Γ-point phonons, permittivity and Born charges with their ground state (28 atoms, 24 k-points, further k-points of its own for the field's response): 3.6 min on 16 vCPUs (AMD EPYC).", "pydefect, finite-size charge corrections, 10 runs: 2 to 3 s each on 4 vCPUs (AMD EPYC), summing to 22 s.", "Its runs, timed or not, include those on the perfect crystal, and the semilocal search for the defect's structures."]}}